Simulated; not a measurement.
{"formula": "Li2Ba2AsP", "space_group": "P-6m2", "property": "relaxed structure and formation energy", "method": {"name": "r²SCAN+rVV10", "program": "dft"}, "notes": ["A learned potential took the relaxation's first steps, and DFT finished it. No distortion of lower symmetry was looked for, except any that an order of spins or orbitals brings, so the crystal may be unstable against one.", "The hull is built from a list of measured and predicted phases of these elements, in the same method. Most of those were relaxed by a learned potential and then loosely by DFT, which in a few left the potential's cell as it was.", "A label such as Li1 counts that element's sites, in the structure's order.", "Our list of phases has no other structure of this formula, so none was compared.", "The gap in r²SCAN+rVV10 is typically 20 to 30% too narrow, by our tests."], "structure": {"cell": {"a": 4.556, "c": 8.732}, "sites": [["Li", "1a", 0, 0, 0], ["Li", "1d", "1/3", "2/3", 0.5], ["Ba", "2i", "2/3", "1/3", 0.2464], ["As", "1b", 0, 0, 0.5], ["P", "1c", "1/3", "2/3", 0]], "relaxed_in": "r²SCAN+rVV10", "before_relaxation": {"source": "a calculated one from the Open Quantum Materials Database", "space_group": "P-6m2", "cell": {"a": 4.572, "c": 8.77}, "sites": [["Li", "1a", 0, 0, 0], ["Li", "1d", "1/3", "2/3", 0.5], ["Ba", "2i", "2/3", "1/3", 0.2459], ["As", "1b", 0, 0, 0.5], ["P", "1c", "1/3", "2/3", 0]]}}, "values": {"formation_energy_eV_per_atom": -1.151, "energy_above_hull_meV_per_atom": 2, "cohesive_energy_eV_per_atom": 3.53, "band_gap_eV": 1.3, "gap_is_direct": false, "least_direct_gap_eV": 1.32, "density_g_per_cm3": 4.17, "volume_Å3_per_atom": 26.16, "magnetic_order": "none", "dimensions_of_bonding": 3, "is_polar": false, "nearest_neighbours_Å": {"Li–As": 2.63, "Li–P": 2.63, "Ba–P": 3.4}, "neighbours": {"Li1": "3 P at 2.63 Å [LiP₃ trigonal plane]", "Li2": "3 As at 2.63 Å [LiAs₃ trigonal plane]", "Ba": "3 P at 3.40 Å, 6 Li (3 at 3.40 and 3 at 3.44 Å) and 3 As at 3.44 Å [BaP₃As₃ octahedron, angles 83 to 96°]", "As": "3 Li at 2.63 Å and 6 Ba at 3.44 Å", "P": "3 Li at 2.63 Å and 6 Ba at 3.40 Å"}, "lowest_mixture_of_other_formulas": [{"formula": "LiBaAs", "space_group": "P6_3/mmc", "share_of_atoms": 0.5, "formation_energy_eV_per_atom": -1.191, "structure_is_by_analogy": true}, {"formula": "LiBaP", "space_group": "P6_3/mmc", "share_of_atoms": 0.5, "formation_energy_eV_per_atom": -1.116, "structure_is_from": "the Materials Project"}], "energy_above_that_mixture_meV_per_atom": 2}, "notes_on_the_results": {"notes": ["Through its 3 P, Li1 shares edges with 6 Ba, and corners with 6 Li (Li–P–Li 120°) and 6 Ba. Through its 3 As, Li2 shares edges with 6 Ba, and corners with 6 Li (Li–As–Li 120°) and 6 Ba. Through its 3 As and 3 P, Ba shares faces with 2 Ba, edges with 6 Li and 6 Ba, and corners with 6 Li and 12 Ba (Ba–P/As–Ba 134 to 135°).", "The formation energy is relative to bcc Li, bcc Ba, grey As and black P (measured enthalpies usually start from red P or else from white P, which lies higher).", "No moments survive from a start with parallel spins.", "The band gap is indirect, from Γ to M. The least direct gap lies at Γ."], "on_the_method": {"known_error": "On compounds with a large volume per atom in our tests, it missed measured formation enthalpies by 0.06 eV per atom and volumes by 1.7% on average. Its competing phases and elements may have used any of our builds. Put on one zero, their energies agreed within 0.13 meV per atom in nine of ten, but about one magnetic run in fifty ended in another state."}}, "run_times": {"relaxation_and_ground_state": ["The learned potential PET-MAD, first guess at the structure, which DFT may not use (6 atoms): 15 s on 4 vCPUs (AMD EPYC).", "r²SCAN+rVV10 single point, 2 runs (6 atoms): 12 s (320 k-points) and 13 s (75 k-points, spin-polarised) on 4 vCPUs (Intel Xeon).", "r²SCAN+rVV10 relaxation (6 atoms, 75 k-points, 4 steps): 13 s on 4 vCPUs (Intel Xeon).", "r²SCAN+rVV10 single point with band energies, 2 runs (6 atoms, 75 k-points): 8 s (bands at 56 k-points) and 11 s (bands at 18 k-points) on 4 vCPUs (Intel Xeon).", "Together these used 4.8 vCPU-minutes."]}}